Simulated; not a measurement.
{"what": "The least recoil energy that knocks O off a surface, as in sputtering and in the ion step of plasma atomic layer etching", "surface": "α-cristobalite SiO₂(101) with 4.9 OCH₃ per nm²", "kick": "It's given to the O atom, along the outward normal.", "series": "Other records change the material, its ending, the modifier, its coverage, the kicked atoms or the angle.", "method": "Born–Oppenheimer molecular dynamics in plane-wave PAW DFT, with r²SCAN in VASP, a cutoff of 400 eV and no dipole correction. It has Γ alone, Gaussian smearing of 0.08 eV, whose free energy it follows, and the PAW files C, H, O and Si.", "search": "The kicked atoms are given one common velocity, and the rest start still, at 0 K. Velocity Verlet moves them on VASP's forces, with no thermostat and a time step that keeps each move under about 0.1 Å. As bonds stretch, the electrons are solved again from spin-polarised starts, and a lower state is taken. A trial near the threshold then goes back to about where that state became the lower. The energy that it still gains is added to the outward motion of the kicked atoms and their ligands. A trial ends once the leading atom has turned back, or has come clear, with whatever it carries, by 2.5 Å more than the covalent radii's sum and at least 4 Å, or by 0.8 Å less once it's over the whole slab and pulled by under 0.2 eV/Å. One that does neither in 1.6 ps or 700 steps, or that nears the slab's next image, counts as not leaving. One that is clear counts as leaving if it has energy to spare. That is its kinetic energy along the normal, less the binding that remains and the numerical drift of the total energy, of which a hot molecule, or one with atoms that weren't kicked, is charged only its rise's share. The binding comes from the slab and the fragment calculated apart, each neutral and as it stands. Kicks are tried until one that takes it off and one that doesn't lie within 6%. That assumes that a stronger kick never does less, which can fail where the atom runs into others or can take them with it. Where that seemed likely, a weaker kick was tried too.", "limits": "This is one site and one direction, and counts only the first flight. What leaves is taken to be neutral, and the electrons stay in their lowest state that was found. Their total spin is free to change, which a real flight may be too quick for, and would then cost more. There are no vibrations, which would spread the threshold, and no spin–orbit coupling, which would lower it for a heavy open-shell atom. It isn't the ion energy at which sputtering begins, since an ion passes on only part of its energy, and that has to be turned outwards.", "check_against_measurements": "Three thresholds in r²SCAN were checked against electron-beam damage. A threshold's largest part is the energy to free an atom, which was checked by 24 elements' cohesive energies, without zero-point or spin–orbit terms. In r²SCAN those are a mean of 0.36 eV (6%) off, and the differences between elements 0.51 eV (25%), of which 94% have the right sign. The three thresholds meet the marks that were set beforehand, and those differences miss theirs, of 20%. Neither check has a surface of this sort, so it's unchecked.", "slab": "C₈H₃₂O₆₄Si₃₂, over 163 Å². The slab was cut from the bulk crystal, with two sheets of tetrahedra. Its lowest layers are held at the bulk's places, and their cut bonds are capped with H. Its top was annealed with the learned potential PET-MAD-S 1.6, and r²SCAN+rVV10 then chose among several forms. Its lattice is r²SCAN+rVV10's, from our DFT code. Its free atoms were relaxed in r²SCAN in VASP, to a largest force of 0.03 eV/Å.", "threshold_in_r²SCAN": {"eV": 11.7, "between_eV": [11.39, 12.02], "found": "as the middle of those two kicks, to within 2.7%", "the_O_leaves_just_above_it_as": "O", "ratio_to_the_frozen_removal_energy": 1.23}, "the_kicked_atoms": {"about": "In r²SCAN, before the kick. Bonds are judged by distance, up to 1.25 times the covalent radii's sum, but none is counted between a compound's cations, and only one for an H on a non-metal. Bader's charges scatter by about 0.1 e between like atoms.", "kicked_mass_Da": 16.0, "depth_of_the_O_under_the_highest_atom_Å": 3.31, "bonds_to_the_rest_Å": {"O–Si": [1.61, 1.62]}, "Bader_charges_e": {"the_kicked_O": -1.61, "mean_of_the_atoms_that_hold_it": {"Si": 3.24}}, "the_slab's_gap_on_these_k_points_eV": 6.32}, "frozen_removal_energy": {"about": "The energy to take the kicked atoms far away with every atom frozen, theirs and the slab's, as single points on the r²SCAN structure. The slab and the free atoms are each neutral, and each the lowest that a few starting spins led to. The other methods start from r²SCAN's electronic states, and only rVV10 has long-range dispersion. Nothing relaxes, so it's more than a desorption energy.", "eV": {"r²SCAN": 9.51, "r²SCAN+rVV10": 9.58, "PBEsol": 9.68, "RPBE": 8.76, "HSE06": 9.29}, "the_methods": "agree that it costs energy", "spread_eV": 0.92, "spread_%_of_r²SCAN's": 9.7, "moments_in_r²SCAN_μB": {"free O": 2, "the slab that is left": 0.0}}, "trials_in_r²SCAN": [{"kick_eV": 11.39, "outcome": "the O turned back", "after_fs": 80, "steps_calculated": 65, "highest_rise_Å": 2.5, "gained_by_changes_of_spin_state_eV": 0.08, "drift_of_the_total_energy_%_of_the_kick": 1.0}, {"kick_eV": 12.02, "outcome": "O leaves", "after_fs": 158, "steps_calculated": 116, "highest_rise_Å": 5.44, "kinetic_energy_along_the_normal_eV": 0.44, "binding_that_remains_eV": 0.06, "spare_eV": 0.23, "drift_of_the_total_energy_%_of_the_kick": 1.3}, {"kick_eV": 13.62, "outcome": "O leaves", "after_fs": 73, "steps_calculated": 61, "highest_rise_Å": 4.91, "kinetic_energy_along_the_normal_eV": 2.52, "binding_that_remains_eV": 0.01, "spare_eV": 2.4, "gained_by_changes_of_spin_state_eV": 0.07, "drift_of_the_total_energy_%_of_the_kick": 0.8}], "the_slowest_flight_that_left": {"about": "In r²SCAN, after the kick of 12.02 eV. The rise, the kinetic energy and the pull are along the normal, for the centre of mass of the kicked atoms with any ligands that hung on them, less any that have broken away. Their moment is that within the PAW spheres, which hold only part of it.", "columns": ["fs", "rise_Å", "kinetic_energy_eV", "the_cell's_potential_energy_eV", "pull_back_eV_per_Å", "moment_μB"], "rows": [[4.59, 0.54, 10.11, 1.91, 6.31, 0.0], [9.95, 1.07, 6.1, 5.61, 8.1, 0.0], [17.44, 1.58, 2.56, 8.49, 4.62, 0.38], [26.44, 2.02, 1.54, 9.35, 1.61, 1.17], [39.94, 2.52, 0.91, 10.09, 0.86, 1.34], [56.44, 3.01, 0.6, 10.31, 0.45, 1.39], [75.94, 3.5, 0.49, 9.89, 0.12, 1.53], [96.94, 4.0, 0.46, 9.43, 0.07, 1.55], [119.44, 4.53, 0.46, 9.25, 0.03, 1.56], [140.44, 5.02, 0.45, 9.77, 0.03, 1.56]], "hardest_pull_eV_per_Å": 8.16, "at_a_rise_of_Å": 0.98, "as_O_comes_clear": {"angle_from_the_normal_deg": 21, "kinetic_energy_of_its_sideways_motion_eV": 0.07, "kinetic_energy_of_the_slab_eV": 1.32, "largest_move_of_an_atom_of_the_slab_Å": 2.52}}, "least_energy_of_a_particle_that_could_give_the_kick": {"about": "By the kinematics of one elastic head-on collision, from the r²SCAN threshold. They hold only for one direct hit from behind the atom, as by an electron that has crossed a thin foil, and aren't thresholds for a plasma's ions.", "an_ion_eV": {"He": 18.3, "Ne": 11.9, "Ar": 14.3, "Kr": 21.7, "Xe": 30.2}, "an_electron_keV": 79.2}, "tests_of_the_method": {"The frozen removal energy in r²SCAN on a shifted 2×2 mesh": {"eV": 9.52, "difference_eV": 0.0, "difference_%": 0.0}, "The whole search in PBEsol, on the slab relaxed in it at the same lattice": {"eV": 11.68, "difference_eV": -0.02, "difference_%": -0.2, "between_eV": [11.37, 12.0], "note": "The kicks that were tried don't resolve this difference."}, "The whole search in RPBE, on the slab relaxed in it at the same lattice": {"eV": 11.41, "difference_eV": -0.3, "difference_%": -2.6, "between_eV": [11.39, 12.02], "what_leaves_instead": "OH", "note": "The kicks that were tried don't resolve this difference."}}, "structure": {"about": "In Å, with atoms counted from 0.", "cell": [[12.857, 0.0, 0.0], [-2.052, 12.692, 0.0], [0.0, 0.0, 24.1]], "symbols": ["O", "O", "O", "O", "Si", "Si", "Si", "Si", "O", "O", "O", "O", "Si", "Si", "Si", "Si", "O", "O", "O", "O", "O", "O", "O", "O", "Si", "Si", "Si", "Si", "O", "O", "O", "O", "Si", "Si", "Si", "Si", "O", "O", "O", "O", "O", "O", "O", "O", "O", "O", "O", "O", "O", "O", "O", "O", "Si", "Si", "Si", "Si", "O", "O", "O", "O", "Si", "Si", "Si", "Si", "O", "O", "O", "O", "O", "O", "O", "O", "Si", "Si", "Si", "Si", "O", "O", "O", "O", "Si", "Si", "Si", "Si", "O", "O", "O", "O", "H", "H", "H", "H", "H", "H", "H", "H", "O", "O", "O", "O", "C", "C", "C", "C", "H", "H", "H", "H", "H", "H", "H", "H", "H", "H", "H", "H", "O", "O", "O", "O", "C", "C", "C", "C", "H", "H", "H", "H", "H", "H", "H", "H", "H", "H", "H", "H"], "positions": [[7.535, 10.621, 3.332], [5.86, 1.102, 3.332], [11.262, 7.448, 3.332], [2.133, 4.275, 3.332], [8.264, 12.061, 3.355], [6.589, 2.542, 3.355], [-0.866, 8.888, 3.355], [2.862, 5.715, 3.355], [9.266, 0.518, 3.774], [5.539, 3.691, 3.774], [10.942, 10.037, 3.774], [1.812, 6.864, 3.774], [3.929, 9.813, 3.843], [2.254, 0.294, 3.843], [7.656, 6.64, 3.843], [11.383, 3.467, 3.843], [5.402, 9.162, 3.898], [1.675, 12.335, 3.898], [9.129, 5.989, 3.898], [0.0, 2.816, 3.898], [4.058, 11.358, 4.29], [2.383, 1.84, 4.29], [7.785, 8.186, 4.29], [11.512, 5.013, 4.29], [6.907, 9.536, 4.345], [5.232, 0.017, 4.345], [10.634, 6.363, 4.345], [1.505, 3.19, 4.345], [9.48, 12.096, 4.414], [7.806, 2.577, 4.414], [0.351, 8.923, 4.414], [4.078, 5.75, 4.414], [9.104, 1.718, 4.85], [5.376, 4.891, 4.85], [10.779, 11.237, 4.85], [1.649, 8.064, 4.85], [2.95, 9.02, 4.856], [-0.778, 12.193, 4.856], [6.677, 5.847, 4.856], [10.404, 2.674, 4.856], [6.92, 10.142, 5.845], [5.245, 0.624, 5.845], [10.648, 6.97, 5.845], [1.518, 3.796, 5.845], [8.926, 1.131, 6.342], [5.196, 4.304, 6.341], [10.599, 10.65, 6.342], [1.471, 7.477, 6.342], [5.57, 8.508, 7.377], [1.842, 11.681, 7.375], [9.297, 5.335, 7.374], [0.168, 2.163, 7.377], [6.359, 9.916, 7.343], [4.684, 0.397, 7.343], [10.087, 6.743, 7.343], [0.957, 3.57, 7.343], [5.356, 11.11, 7.747], [3.68, 1.59, 7.746], [9.083, 7.937, 7.746], [-0.046, 4.764, 7.747], [9.512, 1.3, 7.843], [5.784, 4.471, 7.841], [-1.67, 10.818, 7.842], [2.057, 7.645, 7.842], [10.972, 0.628, 7.974], [7.244, 3.799, 7.967], [-0.21, 10.146, 7.97], [3.518, 6.973, 7.973], [2.203, 9.205, 8.237], [-1.525, 12.377, 8.237], [5.929, 6.031, 8.236], [9.657, 2.859, 8.237], [5.034, 7.367, 8.381], [1.306, 10.541, 8.38], [8.76, 4.195, 8.378], [12.489, 1.022, 8.382], [7.57, 9.943, 8.413], [5.894, 0.424, 8.413], [11.296, 6.769, 8.413], [2.168, 3.597, 8.413], [5.153, 12.285, 8.846], [3.479, 2.765, 8.846], [8.881, 9.111, 8.846], [-0.249, 5.938, 8.846], [8.503, 0.563, 8.861], [4.777, 3.734, 8.861], [10.179, 10.08, 8.861], [1.049, 6.909, 8.861], [8.755, 12.333, 2.0], [7.08, 2.814, 2.0], [-0.375, 9.16, 2.0], [3.353, 5.987, 2.0], [3.405, 9.703, 2.474], [1.73, 0.184, 2.474], [7.132, 6.53, 2.474], [10.859, 3.357, 2.474], [5.142, 7.938, 9.894], [1.412, 11.113, 9.892], [8.864, 4.768, 9.89], [-0.259, 1.592, 9.894], [5.432, 7.144, 11.044], [1.698, 10.319, 11.044], [9.142, 3.973, 11.043], [0.03, 0.797, 11.045], [2.656, 9.806, 10.927], [0.992, 0.291, 10.928], [6.393, 6.634, 10.926], [10.102, 3.462, 10.933], [5.487, 7.815, 11.903], [1.754, 10.991, 11.902], [9.19, 4.645, 11.902], [0.08, 1.468, 11.905], [12.1, 0.054, 11.215], [8.35, 3.234, 11.211], [0.906, 9.582, 11.218], [4.644, 6.403, 11.218], [4.897, 11.734, 10.342], [3.222, 2.214, 10.342], [8.625, 8.56, 10.342], [-0.504, 5.387, 10.342], [5.879, 11.084, 11.156], [4.204, 1.565, 11.156], [9.607, 7.911, 11.156], [0.479, 4.739, 11.156], [6.066, 10.07, 10.795], [4.392, 0.551, 10.795], [9.795, 6.898, 10.796], [0.668, 3.726, 10.795], [6.82, 11.644, 11.159], [5.145, 2.126, 11.16], [10.548, 8.472, 11.16], [1.42, 5.301, 11.159], [5.484, 11.043, 12.173], [3.809, 1.524, 12.173], [9.212, 7.871, 12.174], [0.085, 4.699, 12.173]], "held_atoms": [0, 1, 2, 3, 4, 5, 6, 7, 8, 9, 10, 11, 12, 13, 14, 15, 16, 17, 18, 19, 20, 21, 22, 23, 24, 25, 26, 27, 28, 29, 30, 31, 88, 89, 90, 91, 92, 93, 94, 95], "kicked_atoms": [84], "direction_of_the_kick": [0, 0, 1], "moves_of_over_0.2_Å_by_the_end_of_the_trial_at_12.02_eV": {"O 49": [0.37, 0.09, 0.27], "O 50": [0.17, -0.24, 0.2], "O 51": [-0.29, -0.08, 0.08], "Si 52": [0.16, 0.01, 0.13], "Si 53": [0.23, 0.13, 0.07], "Si 54": [0.05, -0.19, 0.06], "Si 55": [-0.15, -0.15, 0.02], "O 56": [0.32, 0.03, 0.22], "O 57": [0.24, 0.11, 0.06], "O 58": [-0.1, -0.31, 0.08], "O 64": [-0.23, 0.01, 0.23], "O 65": [-0.12, 0.16, 0.1], "O 66": [0.12, 0.33, -0.12], "O 69": [-0.25, -0.05, 0.18], "O 71": [-0.38, -0.14, 0.35], "Si 74": [-0.12, -0.02, 0.25], "Si 75": [-0.25, -0.03, 0.17], "O 76": [0.23, -0.08, 0.01], "O 77": [0.43, 0.22, -0.21], "O 79": [-0.18, -0.37, 0.02], "Si 80": [0.54, 0.36, -0.39], "Si 82": [0.13, -0.21, 0.0], "O 84": [-0.23, 1.33, 5.44], "O 85": [-0.32, 0.4, -0.09], "O 86": [0.25, -0.38, -0.18], "O 96": [-0.16, -0.2, 0.15], "O 98": [-0.2, 0.14, 0.19], "O 99": [-0.18, 0.05, 0.12], "C 100": [-0.11, -0.46, -0.08], "C 101": [-0.43, -0.15, 0.06], "C 102": [-0.15, 0.29, 0.26], "C 103": [-0.24, 0.06, 0.14], "H 104": [-0.95, -0.61, -0.06], "H 105": [-0.43, -0.19, 0.07], "H 106": [-0.07, -0.34, -0.18], "H 107": [-0.06, 0.51, 0.38], "H 108": [-0.18, -0.71, 0.07], "H 109": [-0.01, -0.42, 0.1], "H 110": [-0.39, 0.31, 0.23], "H 112": [-0.37, 0.29, 0.28], "H 113": [0.03, 0.14, 0.23], "H 114": [-0.71, 0.45, 0.09], "H 115": [-0.04, -0.54, -0.32], "O 116": [1.26, 0.71, -0.36], "O 117": [0.14, 0.14, 0.08], "C 120": [-0.76, 0.63, -0.49], "H 124": [-0.75, 0.57, -0.14], "H 126": [0.33, 0.13, 0.02], "H 128": [-1.68, 0.44, 0.53], "H 129": [0.1, 0.09, 0.14], "H 130": [0.06, 0.18, 0.19], "H 131": [-0.02, 0.08, 0.21], "H 132": [-1.36, 0.87, -1.94]}}, "run_times": ["r²SCAN relaxation in VASP (136 atoms): 766 s on 32 vCPUs (AMD EPYC).", "single point in VASP (r²SCAN), 6 runs (135 to 136 atoms): 111 to 391 s each on 32 vCPUs (AMD EPYC, Intel Xeon).", "single points of a free atom or molecule in VASP, in several spin states (r²SCAN) (1 atoms): 37 s on 16 vCPUs (AMD EPYC).", "a leg of a r²SCAN trajectory in VASP, 7 runs (136 atoms): 2,404 to 5,438 s each on 32 vCPUs (AMD EPYC, Intel Xeon).", "PBEsol relaxation in VASP (136 atoms): 214 s on 32 vCPUs (AMD EPYC).", "a leg of a PBEsol trajectory in VASP, 3 runs (136 atoms): 1,999 to 4,518 s each on 32 vCPUs (AMD EPYC, Intel Xeon).", "single point in VASP (PBEsol) (135 atoms): 146 s on 32 vCPUs (AMD EPYC).", "single points of a free atom or molecule in VASP, in several spin states (PBEsol) (1 atoms): 27 s on 16 vCPUs (AMD EPYC).", "RPBE relaxation in VASP (136 atoms): 545 s on 32 vCPUs (Intel Xeon).", "a leg of a RPBE trajectory in VASP, 6 runs (136 atoms): 947 to 4,627 s each on 32 vCPUs (AMD EPYC, Intel Xeon).", "a leg of a trajectory in VASP, with no result: 849 s on 32 vCPUs (AMD EPYC).", "single point in VASP (RPBE), 2 runs (134 atoms): 247 to 253 s each on 32 vCPUs (AMD EPYC, Intel Xeon).", "single points of a free atom or molecule in VASP, in several spin states (RPBE), 2 runs (2 atoms): 25 to 208 s each on 16 vCPUs (AMD EPYC).", "single points in VASP (r²SCAN, r²SCAN+rVV10, PBEsol, RPBE), 2 runs (135 to 136 atoms): 166 to 167 s each on 32 vCPUs (AMD EPYC, Intel Xeon).", "single points of a free atom or molecule in VASP, in several spin states (r²SCAN, r²SCAN+rVV10, PBEsol, RPBE) (1 atoms): 45 s on 16 vCPUs (AMD EPYC).", "r²SCAN single point in VASP, with Bader's charges by critic2 (136 atoms): 131 s on 32 vCPUs (AMD EPYC).", "single points in VASP (r²SCAN, HSE06), 2 runs (135 to 136 atoms): 423 to 425 s each on 32 vCPUs (AMD EPYC, Intel Xeon).", "single points of a free atom or molecule in VASP, in several spin states (r²SCAN, HSE06) (1 atoms): 55 s on 16 vCPUs (AMD EPYC)."]}